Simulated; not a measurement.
{"formula": "Y4CSe", "space_group": "P2/m", "property": "magnetic ground state among collinear orders", "method": {"name": "r²SCAN", "program": "dft", "known_error": "On metals with no moment on V to Ni or in an f shell in our tests, it told rightly whether a magnet has a net moment or is an antiferromagnet in 4 of 7, gave moments to 7 of 18 that have no magnetic order, and made weak magnets' moments several times too large. Its competing phases and elements may have used any of our builds. Put on one zero, their energies agreed within 0.13 meV per atom in nine of ten, but about one magnetic run in fifty ended in another state."}, "notes": ["The moments are spins alone, and a site's is that within a sphere whose radius is about 0.4 of its atom's shortest bond.", "A label such as Y1 counts that element's sites, in the structure's order."], "caution": "Some of these results are doubtful; see the notes after them.", "values": {"magnetic_order": "antiferromagnetic", "kind_of_order_is_decided_in_this_method": true, "net_moment_μB_per_formula_unit": 0.0, "site_moments_μB": {"Y1": [0.09, -0.09], "Y2": [0.11, -0.11], "C": [0.06, -0.06]}, "list_of_orders": [{"order": "the ground state's order", "energy_meV_per_magnetic_atom": -15.3}, {"order": "parallel spins", "energy_meV_per_magnetic_atom": 0}, {"order": "no moments", "energy_meV_per_magnetic_atom": 7.7}]}, "structure": {"cell": {"a": 6.424, "b": 3.771, "c": 6.757, "beta": 106.87}, "sites": [["Y", "2m", 0.2446, 0, 0.7801], ["Y", "2n", 0.2314, 0.5, 0.2], ["C", "1a", 0, 0, 0], ["Se", "1f", 0, 0.5, 0.5]], "relaxed_in": "r²SCAN", "starting_structure": "a calculated one from the Alexandria database"}, "ground_state": {"method": "r²SCAN", "program": "dft", "energy_above_hull_meV_per_atom": 87}, "notes_on_the_results": {"notes": ["By their coarse meshes of k-points, the list's energies can be several meV off.", "Spins are parallel out to 3.63 Å, and opposed in all of the Y1–Y1 pairs at 3.73 Å and in none at 3.77 Å. The pairs that Se bridges at over 140° are Y–Se–Y at 5.61 Å (180°) and 5.68 Å (180°), all opposed. Only some starts reach its moments, and DFT often gives such a metal moments that the real one lacks, so this one's may not be real.", "This is the lowest state found from seven collinear starts. The list's distances and energies, per Y, are from rougher runs with fewer k-points, on the structure relaxed from parallel spins. With the two compared states relaxed and with the full k-points, this state lies 16.9 meV per Y below parallel spins. Most of the moment lies outside the spheres of the atoms that count as magnetic, so these energies aren't couplings between those atoms' spins."]}}